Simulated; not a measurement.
{"step": "Ti(CH3)2* → Ti(CH2)(CH3)* + H*", "face": "C54-TiSi₂(131)", "about": "Part of a network of reactions for the thermal atomic layer deposition of TiSi2 on itself. The slab was cut from the crystal at rev-vdW-DF2's lattice (a = 4.805, b = 8.267, c = 8.541 Å), and is 7.5 Å thick, with its lowest 50% of atoms held and Si and Ti outermost. In rev-vdW-DF2 its surface energy is 10% above that of the lowest face that was tried, (111), at chemical potentials midway between those of the film's equilibria with its two neighbouring solids. In rev-vdW-DF2's tests of this slab with Cl, CO and an adatom, a finer k-mesh than the energies' moved an energy of adsorption by up to 0.01 eV (0.8%), a wider cell (where the site was the same) by 0.008 eV (0.5%), and more held layers by 0.01 eV (0.7%), where the percentages are of those energies' mean size. By rev-vdW-DF2's static energies this ending would take up more Si even at the film's Si-poor limit, so a lone fragment here binds to a face that would probably be partly covered. The film is taken to be this form of the crystal, though it may grow in another, or be amorphous.", "method": "Plane-wave PAW DFT in our DFT code. rev-vdW-DF2 made the structures and vibrations, from starts that learned potentials proposed, and r²SCAN+rVV10, optB88-vdW and RPBE are single points on those structures. optB88-vdW is close kin to rev-vdW-DF2, so their agreement shows little, and RPBE has no dispersion, so it binds large fragments too weakly. A star marks what is adsorbed. Each fragment is alone in its cell on a clean face, where a film that grows is crowded and rough. Energies are electronic, with no zero-point energy unless they say so. The slab is Ti24Si48, with its lowest 36 atoms held, in a cell of 1.11 nm² by 22.5 Å, with a dipole correction. Its k-mesh is 2×2 shifted for structures and 3×3 shifted for energies, which are extrapolated from a Gaussian smearing of 0.2 eV. Each energy had a search for lower electronic states. rev-vdW-DF2's also tested for a magnet, and the other methods have spin only where it found one. Wavenumbers are with the slab held still, so by the reduced mass the stretch of a bond to one of its atoms is too low, by up to about half where that atom is much the lighter. Reactants and products are each at their lowest found, and apart, from runs that aren't among those timed here. Atoms count as bonded within 1.22 times the sum of their covalent radii plus 0.1 Å, and hollows of different stacking aren't told apart.", "search": "The learned potential PET-MAD began 18 scans and 40 guesses with the bonds half made, and refined the lowest, which it also tried at 24 other places. Another learned potential climbed from 32 copies of the lowest tops. DFT tried 4 of the lowest paths, and a lower one may exist. Moves between sites and conformers are taken to be faster than the step. One calculator jumped between all these structures, which is the likely cause of any warning on its trajectory's energy.", "known_errors": ["Against 15 barriers of small molecules on Ru, Rh, Ir and NiAl, derived from measurements (three are those of functionals that match molecular beams, one of them RPBE), the mean absolute error was 0.41 eV (46% of the mean size) in rev-vdW-DF2, 0.50 (55%) in r²SCAN+rVV10, 0.35 (39%) in optB88-vdW and 0.16 (18%) in RPBE. On average rev-vdW-DF2 put the 7 from the gas 0.56 eV (77%) too low, the 5 splittings on the surface 0.29 eV (31%) too low and the 3 recombinations 0.28 eV (22%) too high. In rev-vdW-DF2, 29 differences between them of over 0.2 eV (0.87 on average) were 58% off, and 86% had the right sign. So rev-vdW-DF2 missed our pass mark (0.2 eV and 25%, with differences under 50% off and 85% right in sign). RPBE met it. Trends between faces are barely tested. No measured case had a halogen, a precursor or a large ligand, or was on Mo or a silicide.", "In all 26 whole reactions that were checked against tabulated enthalpies (of metal halides, carbonyls and RuO₄), all four methods put the way from the gaseous precursor to the film too far uphill, by a mean 1.6 to 1.9 eV a molecule (47% to 57% of the mean size). Their spread doesn't show this error, and how it's shared among the steps is unknown.", "A random 162 steps were searched again on PET-MAD alone, about three times as hard and from another seed. In rev-vdW-DF2 its top was over 0.1 eV lower (about 14% of a typical barrier) in 24, and that much higher in 11. Only 10 of the lower ones were converged saddles that lead to the products, and those were at most 0.5 eV lower.", "As a test of the program alone, VASP made r²SCAN+rVV10 single points on the same structures for 1099 steps of smaller fragments without spin. Its barriers differed from our DFT code's by a mean 0.004 eV (0.6% of their mean size), and by at most 0.03."], "outcome": "The top is a saddle that was converged on DFT's forces, with a negative curvature along its mode. DFT relaxations from its two sides gave the structures before and after it. Those could stop at 0.05 eV/Å, so either may be a shelf and no true minimum.", "top_above_the_reactants_eV": {"rev-vdW-DF2": 1.0, "r²SCAN+rVV10": 1.05, "optB88-vdW": 1.04, "RPBE": 1.06, "range": "0.06 eV, 6% of their mean size (0.05 eV without RPBE)"}, "reaction_energy_eV": {"rev-vdW-DF2": 0.57, "r²SCAN+rVV10": 0.61, "optB88-vdW": 0.57, "RPBE": 0.67, "range": "0.10 eV, 17% of their mean size (0.04 eV without RPBE)", "signs": "agree"}, "rates": {"about": "By transition-state theory, at kT/h over the highest in free energy of the top and the two sides, with no tunnelling, diffusion or count of equivalent paths. Where two fragments meet, a constant is per site, and is to be multiplied by both coverages. The adsorbate's atoms vibrate harmonically on a rigid slab, with imaginary modes and those under 50 cm⁻¹ raised to that, which understates the entropy of what is loosely bound.", "°C": [200, 300, 400], "forward": {"rev-vdW-DF2_zero_point_change_to_the_top_eV": -0.15, "rev-vdW-DF2_prefactor_over_the_top_at_300_°C_per_s": "3.4e+12", "log10_rate_constant_per_s": {"rev-vdW-DF2": [3.4, 5.1, 6.2], "r²SCAN+rVV10": [2.8, 4.6, 5.8], "optB88-vdW": [3.0, 4.7, 5.9], "RPBE": [2.7, 4.5, 5.7], "range": [0.7, 0.6, 0.5], "range_without_RPBE": [0.6, 0.5, 0.4]}}, "backward": {"rev-vdW-DF2_zero_point_change_to_the_top_eV": 0.0, "rev-vdW-DF2_prefactor_over_the_top_at_300_°C_per_s": "4.0e+12", "log10_rate_constant_per_s": {"rev-vdW-DF2": [8.0, 8.8, 9.4], "r²SCAN+rVV10": [7.9, 8.7, 9.3], "optB88-vdW": [7.5, 8.4, 9.1], "RPBE": [8.4, 9.1, 9.7], "range": [0.9, 0.7, 0.6], "range_without_RPBE": [0.5, 0.4, 0.3]}}}, "in_rev-vdW-DF2": {"apart": {"Ti(CH3)2*": "Ti to 3 Si and 2 Ti; C to 1 Ti (×2)", "Ti(CH2)(CH3)*": "Ti to 3 Si and 2 Ti; C to 1 Ti (×2)", "H*": "H to 2 Ti"}, "along_the_path": {"before": {"eV_against_the_top_on_the_structures_mesh": -1.0, "parting_C6–H8_Å": 1.12, "bonded": "Ti to 3 Si and 2 Ti; C to 1 Ti (×2)"}, "top": {"eV_against_the_top_on_the_structures_mesh": 0.0, "parting_C6–H8_Å": 1.69, "bonded": "Ti to 3 Si and 2 Ti; C to 1 Ti (×2); H to 1 Si"}, "after": {"eV_against_the_top_on_the_structures_mesh": -0.4, "parting_C6–H8_Å": 2.76, "bonded": "Ti to 3 Si and 2 Ti; C to 1 Ti (×2); H to 1 Si"}}, "at_the_top": {"bonds_to_the_slab_Å": {"Ti1–Si(s)": [2.5, 2.54, 2.71], "Ti1–Ti(s)": [2.92, 2.94], "C2–Ti(s)": [2.31], "C6–Ti(s)": [2.21], "H8–Si(s)": [1.9]}, "own_bonds_Å": {"Ti1–C2": 2.21, "C2–H3": 1.11, "C2–H4": 1.12, "C2–H5": 1.12, "Ti1–C6": 1.99, "C6–H7": 1.11, "Ti1–H8": 1.81, "C6–H9": 1.12}, "bader_charge_e": -0.15, "bader_charges_e": {"Ti1": 1.38, "C2": -0.58, "H3": 0.01, "H4": -0.01, "H5": -0.02, "C6": -0.74, "H7": 0.03, "H8": -0.24, "H9": 0.0}, "work_function_eV": {"clean": 4.38, "with_it": 4.02}, "d_band_centre_of_the_bonded_atoms_when_clean_eV": 0.95, "largest_move_of_a_slab_atom_Å": 0.14, "wavenumbers_cm-1": "980i 119 155 169 190 220 232 244 278 377 428 484 530 544 595 731 754 1185 1273 1332 1376 1498 2791 2817 2839 2935 2946", "structure_Å": "Ti1 0.00 0.00 1.46; C2 -1.02 -1.78 2.30; H3 -0.21 -2.20 2.92; H4 -1.76 -2.61 2.19; H5 -1.58 -1.03 2.91; C6 1.65 0.89 2.14; H7 2.29 1.77 2.32; H8 0.21 1.74 1.89; H9 1.71 0.21 3.02; Si(s) 0.89 -1.06 -0.67; Si(s) -1.83 0.17 -0.52; Si(s) -0.26 2.07 0.08; Ti(s) -1.25 -2.25 0.04; Ti(s) 2.40 0.89 0.06"}}, "run_times": ["a search for a fragment's poses with the learned potential PET-MAD (81 atoms): 624 s on 16 vCPUs (AMD EPYC).", "a search for a step's saddles with the learned potential PET-MAD (81 atoms): 818 s on 16 vCPUs (AMD EPYC).", "rev-vdW-DF2 search for a saddle and its ends in our DFT code, with the learned potential PET-MAD choosing the steps, 2 runs (81 atoms): 546 to 556 s each on 16 vCPUs (AMD EPYC).", "rev-vdW-DF2 relaxation of a slab in our DFT code (72 atoms): 31 s on 16 vCPUs (AMD EPYC).", "rev-vdW-DF2 single point on a slab in our DFT code, with a search for lower electronic states, 3 runs (72 to 81 atoms): 17 to 225 s each on 16 vCPUs (AMD EPYC, Intel Xeon).", "r²SCAN+rVV10 single point on a slab in our DFT code, with a search for lower electronic states, 2 runs (72 to 81 atoms): 68 to 97 s each on 16 vCPUs (AMD EPYC).", "optB88-vdW single point on a slab in our DFT code, with a search for lower electronic states, 2 runs (72 to 81 atoms): 31 to 41 s each on 16 vCPUs (AMD EPYC).", "RPBE single point on a slab in our DFT code, with a search for lower electronic states, 2 runs (72 to 81 atoms): 38 to 50 s each on 16 vCPUs (Intel Xeon).", "searches for saddles and their ends with a learned potential, and not DFT (81 atoms): 20 s on one shared H100.", "rev-vdW-DF2 force constants of an adsorbate by finite differences in our DFT code, 2 runs (81 atoms): 300 to 315 s each on 16 vCPUs (AMD EPYC)."]}